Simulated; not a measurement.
{"formula": "Mg3Zn2In", "space_group": "Cmmm", "property": "optical response and colour of a metal", "method": {"name": "r²SCAN", "program": "dft", "known_error": "In our tests on 21 metals, its reflectance near 633 nm missed the measured one by 4 percentage points in the median, but by 19 to 28 in copper, TiN and AuAl₂, and in an earlier test by 38 in VN."}, "notes": ["The spectrum is that of independent particles, without local fields or spin–orbit coupling. The free electrons' damping isn't calculated, but taken as 0.1 eV. The transitions between bands are smeared by 0.1 eV, and their lifetimes, which would smooth peaks and dips, are left out.", "A reflectance is a flat surface's at normal incidence, and the colour is that of its mirror reflection in daylight. They and ε are means over polarisations. The film is free-standing and has that mean ε, and the sunlight is AM1.5G. The sphere is far smaller than the wavelength, and a value for a range is a mean over photon energy. The dip is the lowest clear local minimum from 390 to 750 nm, and its place is only rough.", "The lowest plasmon is taken as the first energy at which ε₁ rises through zero with an ε₂ under 2, or under 5 if that zero is sharp. The strongest peak of energy loss can lie far higher. Over 8 eV ε₁ often grazes zero, so the plasmon can be many eV wide, and another zero could have counted. Its energy hasn't been tested against measurement."], "structure": {"cell": {"a": 4.82, "b": 14.375, "c": 3.334}, "sites": [["Mg", "2a", 0, 0, 0], ["Mg", "4i", 0, 0.3224, 0], ["Zn", "4j", 0, 0.1631, 0.5], ["In", "2c", 0.5, 0, 0.5]], "relaxed_in": "r²SCAN", "starting_structure": "a guess, made by putting other elements into a known structure and scaling its cell"}, "values": {"unscreened_plasma_energy_of_free_electrons_eV": 8.91, "least_unscreened_plasma_energy_over_polarisations_eV": 8.75, "polarisation_of_plasmon_and_onset": "none, as they are those of the mean ε", "lowest_plasmon_eV": 11.67, "interband_onset_eV": null, "reflectance_percent": {"450 nm": 81, "550 nm": 71, "633 nm": 79, "650 nm": 82}, "permittivity_at_633_nm": {"ε1": -18, "ε2": 12}, "dip_in_reflectance": {"wavelength_nm": 560, "reflectance_percent": 70}, "interband_ε2": {"0.5 eV": 122, "0.75 eV": 70, "1 eV": 27, "1.25 eV": 16, "1.5 eV": 10, "2 eV": 12, "3 eV": 7.7, "5 eV": 1.1}, "plasmonic_quality_−ε1/ε2_at_633_nm": 1.5, "colour_CIELAB": {"L*": 89, "a*": 4, "b*": -6, "C*": 7}, "sunlight_absorbed_by_an_opaque_piece_percent": 14, "daylight_through_a_10_nm_film_percent": 19, "width_of_hyperbolic_range_eV": 0.0, "absorption_of_a_small_sphere_in_water_um2_per_um3": {"400 to 700 nm": 8.1, "700 to 1350 nm": 0.9}, "mean_interband_ε2_from_800_to_2500_nm": 44}, "ground_state": {"method": "r²SCAN", "program": "dft", "energy_above_hull_meV_per_atom": 90, "magnetic_order": "none"}, "notes_on_the_results": {"notes": ["The free electrons' plasma energy is 8.91 eV (9.1 along a, 8.7 along b and 8.9 along c). With the transitions between bands, the lowest plasmon lies at 11.67 eV, where the mean ε₁ rises through zero and ε₂, with the free electrons' part, is 0.28.", "Up to 8 eV, the mean ε₂ of the transitions between bands has a local peak of 20 at 2.4 eV. It is already over 1 at 0.3 eV, the lowest energy that is looked at, so no onset is given. A clear window, in which it stays under 1 just above the plasmon, is looked for only where the plasmon lies under 5 eV.", "At 633 nm, depending on the polarisation, it reflects 77% along a, 77% along b and 81% along c, a contrast of 4 points.", "Between 0.5 and 5 eV, a small sphere of it in water absorbs with its most prominent peak at 2.16 eV, where its cross-section for each volume is 9.6 μm² per μm³ and ε is −13 + 18i for the polarisation that absorbs most. By 5 eV that cross-section has risen further, to 99. The sphere's plasmon needs ε₁ near −3.5 and a small ε₂."]}, "run_times": {"this_property": ["r²SCAN single point with independent-particle optics (6 atoms, 486 k-points, 69 bands, k·p interpolation between the k-points): 73 s on 4 vCPUs (Intel Xeon)."]}}